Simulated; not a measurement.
{"formula": "PbPuV2O8", "space_group": "C2/m", "property": "relaxed structure and formation energy", "method": {"name": "r²SCAN+U (U = 1 eV on Pu and 1 eV on V)", "program": "dft", "known_error": "On 18 oxides and halides of Np and Pu in our tests, each left out of the fit of its elements' energies, it missed measured formation enthalpies by 0.04 eV per atom on average, but, partly against estimated enthalpies, it put some halides 0.05 to 0.27 too low."}, "notes": ["A learned potential took the relaxation's first steps, and DFT finished it. No distortion of lower symmetry was looked for, except any that an order of spins or orbitals brings, so the crystal may be unstable against one.", "The values with spin–orbit coupling rest on a further run, with no atom moved and the spins started along c. All the others leave it out. Without spin–orbit coupling, the formation energy of a compound of Pb or Bi is probably too low.", "The hull is built from a list of measured and predicted phases of these elements, in the same method. Most of those were relaxed by a learned potential and then loosely by DFT, which in a few left the potential's cell as it was.", "The energies of the metals with a U, and of O₂, F₂ and Cl₂, each have a shift that is fitted to measured formation enthalpies.", "The density takes Pu's mass number as 244.", "A label such as O1 counts that element's sites, in the structure's order.", "Through its 6 O, Pb shares edges with 2 Pu, and corners with 6 V. Through its 6 O, Pu shares edges with 2 Pb, and corners with 6 V. Through its 4 O, V shares corners with 3 Pb and 3 Pu.", "The formation energy is relative to fcc Pb, Pu's fitted energy, V's fitted energy and O₂'s fitted energy.", "The moments on plutonium are the spins alone, without the orbital moment, which opposes the spin and is usually as large or larger. The real moments on plutonium, and their order, may be quite different, or they may vanish.", "Plutonium has no stable isotope, so this crystal is radioactive.", "The formation energy isn't corrected for spin–orbit coupling.", "In our tests on NpO₂ and PuO₂, the gap in r²SCAN+U was 0.9 to 1.4 eV too narrow (against the measured gaps in McCleskey et al., J. Appl. Phys. 113, 013515, 2013).", "r²SCAN+U can choose the wrong magnetic order, or give one to a crystal that really has none."], "caution": "Some of these results are doubtful; see the notes after them.", "values": {"formation_energy_eV_per_atom": -2.509, "energy_above_hull_meV_per_atom": 28, "band_gap_eV": 1.62, "gap_is_direct": false, "least_direct_gap_eV": 1.64, "density_g_per_cm3": 5.76, "volume_Å3_per_atom": 16.35, "magnetic_order": "ferromagnetic", "kind_of_order_is_decided_in_this_method": false, "net_moment_μB_per_formula_unit": 4.0, "band_gap_with_spin_orbit_eV": 1.71, "dimensions_of_bonding": 3, "is_polar": false, "nearest_neighbours_Å": {"V–O": 1.65, "Pu–O": 2.2, "Pb–O": 2.53}, "neighbours": {"Pb": "6 O (2 at 2.53 and 4 at 2.58 Å) [PbO₆ octahedron, angles 69 to 111°]", "Pu": "6 O (2 at 2.20 and 4 at 2.25 Å) [PuO₆ octahedron, angles 81 to 99°]", "V": "4 O (1 at 1.65, 1 at 1.71 and 2 at 1.75 Å) [VO₄ tetrahedron, angles 107 to 113°]", "O1": "1 V at 1.71 Å and 1 Pu at 2.20 Å", "O2": "1 V at 1.65 Å and 1 Pb at 2.53 Å (V–O–Pb 130°)", "O3": "1 V at 1.75 Å, 1 Pu at 2.25 Å and 1 Pb at 2.58 Å"}, "shortest_distances_of_other_pairs_Å": {"Pu–V": 3.64, "Pb–V": 3.72, "Pb–Pu": 3.83}, "lowest_mixture_of_other_formulas": [{"formula": "Pb2V2O7", "space_group": "P2_1/c", "share_of_atoms": 0.458, "formation_energy_eV_per_atom": -2.102, "structure_is_from": "the Materials Project"}, {"formula": "V2O5", "space_group": "P4/n", "share_of_atoms": 0.292, "formation_energy_eV_per_atom": -2.296, "structure_is_from": "our own calculations"}, {"formula": "PuO2", "space_group": "Fm-3m", "share_of_atoms": 0.25, "formation_energy_eV_per_atom": -3.613, "structure_is_from": "the Materials Project"}], "energy_above_that_mixture_meV_per_atom": 28}, "structure": {"cell": {"a": 8.76, "b": 5.85, "c": 7.658, "beta": 89.97}, "sites": [["Pb", "2a", 0, 0, 0], ["Pu", "2c", 0, 0, 0.5], ["V", "4i", 0.3699, 0, 0.26], ["O", "4i", 0.2437, 0, 0.4298], ["O", "4i", 0.2826, 0, 0.0697], ["O", "8j", 0.0212, 0.2495, 0.7225]], "relaxed_in": "r²SCAN+U (U = 1 eV on Pu and 1 eV on V)", "before_relaxation": {"source": "a calculated one from the Alexandria database", "space_group": "C2/m", "cell": {"a": 9.12, "b": 5.965, "c": 7.578, "beta": 90.29}, "sites": [["Pb", "2a", 0, 0, 0], ["Pu", "2c", 0, 0, 0.5], ["V", "4i", 0.3594, 0, 0.2666], ["O", "4i", 0.2343, 0, 0.4379], ["O", "4i", 0.272, 0, 0.0711], ["O", "8j", 0.0322, 0.2496, 0.7166]]}}, "notes_on_the_results": {"notes": ["Another state ties with parallel spins, which are shown by convention.", "The lowest orders that were compared lie within 1 meV per magnetic atom of each other, so in this method the crystal would order only below about 10 K, if at all, unless other pairs of spins couple more strongly.", "Another structure of this formula, one built by analogy with a form of PbThV₂O₈, in space group I-4m2, lies 15 meV per atom below the crystal. That structure has a formation energy of −2.524 eV per atom and 14.5 Å³ per atom, and is listed with 12 atoms in its primitive cell. On its own mesh of k-points, that structure's gap is 0.9 eV in r²SCAN+U (a full calculation may find another magnetic order, and a gap that differs by about 1 eV).", "The V₂O₅ in the mixture lies 11 meV per atom below a measured form, which is in space group Pmmn (COD 2020756).", "The magnetic order is undecided, since the lowest states are too close to rank with confidence.", "Occupations of the f and d shells' natural orbitals, out of 1 for each spin, with U = 1 eV on Pu and 1 eV on V: Pu, majority 0.99 × 2, 0.98 × 2, 0.17, 0.14, 0.06 and minority 0.13, 0.11, 0.09, 0.04 × 3, 0.00; V, majority 0.37, 0.35, 0.34, 0.29 × 2 and minority 0.37, 0.34, 0.33, 0.28 × 2. These 5f orbitals are found without spin–orbit coupling, which would mix them, so the real states are combinations of them.", "The electrons with a U may settle in several states, and this is the lowest that a search found in this cell.", "The band gap is indirect, from the zone-boundary point k = (0, 0, 0.5) to Γ. Both edges of the gap belong to the majority spin. The least direct gap within one spin lies at the zone-boundary point k = (0, 0, 0.5). Here k is in the reciprocal axes of the conventional cell."]}, "run_times": {"relaxation_and_ground_state": ["The learned potential PET-OMat, first guess at the structure, which DFT may not use (12 atoms): 8 s on 4 vCPUs (AMD EPYC).", "r²SCAN+U single point, 8 runs (spin-polarised): from 21 s (12 atoms, 32 k-points, light settings) to 69 s (24 atoms, 16 k-points, light settings) on 4 vCPUs (Intel Xeon), summing to 5.8 min.", "r²SCAN+U single point, 5 runs (spin-polarised): from 11 s (24 atoms, 16 k-points, light settings) to 2.2 min (24 atoms, 128 k-points) on 16 vCPUs, summing to 4.1 min.", "r²SCAN+U search for the lowest filling of the orbitals, 2 runs (12 atoms, 18 k-points, spin-polarised, light settings): 18 to 30 s each on 4 vCPUs.", "r²SCAN+U relaxation (12 atoms, 48 k-points, spin-polarised, 9 steps): 1.7 min on 16 vCPUs (Intel Xeon).", "r²SCAN+U single point with band energies, 2 runs (12 atoms, 256 k-points, spin-polarised): 46 s (bands at 103 k-points) and 55 s (bands at 54 k-points) on 16 vCPUs (Intel Xeon).", "r²SCAN+U single point with band energies (12 atoms, 36 k-points, bands at 15 k-points, spin-polarised): 60 s on 4 vCPUs (Intel Xeon).", "r²SCAN+U+SOC single point with band energies (12 atoms, 36 k-points, bands at 15 k-points): 1.9 min on 16 vCPUs (Intel Xeon).", "Together these used 3.0 vCPU-hours."]}}